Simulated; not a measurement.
{"formula": "BaSrGe4", "space_group": "Immm", "property": "optical response and colour of a metal", "method": {"name": "r²SCAN", "program": "dft", "known_error": "In our tests on 21 metals, its reflectance near 633 nm missed the measured one by 4 percentage points in the median, but by 19 to 28 in copper, TiN and AuAl₂, and in an earlier test by 38 in VN."}, "notes": ["The spectrum is that of independent particles, without local fields or spin–orbit coupling. The free electrons' damping isn't calculated, but taken as 0.1 eV. The transitions between bands are smeared by 0.1 eV, and their lifetimes, which would smooth peaks and dips, are left out.", "A reflectance is a flat surface's at normal incidence, and the colour is that of its mirror reflection in daylight. They and ε are means over polarisations. The film is free-standing and has that mean ε, and the sunlight is AM1.5G. The sphere is far smaller than the wavelength, and a value for a range is a mean over photon energy. The dip is the lowest clear local minimum from 390 to 750 nm, and its place is only rough.", "The lowest plasmon is taken as the first energy at which ε₁ rises through zero with an ε₂ under 2, or under 5 if that zero is sharp. The strongest peak of energy loss can lie far higher. Over 8 eV ε₁ often grazes zero, so the plasmon can be many eV wide, and another zero could have counted. Its energy hasn't been tested against measurement."], "structure": {"cell": {"a": 4.141, "b": 8.211, "c": 9.578}, "sites": [["Ba", "2a", 0, 0, 0], ["Sr", "2c", 0.5, 0.5, 0], ["Ge", "8l", 0, 0.3369, 0.2371]], "relaxed_in": "r²SCAN", "starting_structure": "a calculated one from the Alexandria database"}, "values": {"unscreened_plasma_energy_of_free_electrons_eV": 4.67, "least_unscreened_plasma_energy_over_polarisations_eV": 2.8, "polarisation_of_plasmon_and_onset": "along b", "lowest_plasmon_eV": 11.85, "interband_onset_eV": null, "reflectance_percent": {"450 nm": 45, "550 nm": 36, "633 nm": 36, "650 nm": 36}, "permittivity_at_633_nm": {"ε1": 1.7, "ε2": 7.8}, "dip_in_reflectance": {"wavelength_nm": 630, "reflectance_percent": 36}, "interband_ε2": {"0.5 eV": 43, "0.75 eV": 42, "1 eV": 18, "1.25 eV": 10, "1.5 eV": 8.7, "2 eV": 7.8, "3 eV": 12, "5 eV": 6.9}, "colour_CIELAB": {"L*": 67, "a*": 3, "b*": -9, "C*": 9}, "sunlight_absorbed_by_an_opaque_piece_percent": 48, "daylight_through_a_10_nm_film_percent": 43, "width_of_hyperbolic_range_eV": 0.0, "absorption_of_a_small_sphere_in_water_um2_per_um3": {"400 to 700 nm": 14, "700 to 1350 nm": 12}, "mean_interband_ε2_from_800_to_2500_nm": 24}, "ground_state": {"method": "r²SCAN", "program": "dft", "energy_above_hull_meV_per_atom": 89, "magnetic_order": "none"}, "notes_on_the_results": {"notes": ["The free electrons' plasma energy is 4.67 eV (4.7 along a, 5.9 along b and 2.8 along c). The plasmon is given for light polarised along b, where the crystal conducts best. That polarisation's ε₁ first rises through zero at 2.40 eV, but with an ε₂ of 12 that is too damped to count as a plasmon. The lowest zero that is sharp, or has little loss, is the plasmon at 11.85 eV.", "Up to 8 eV, the mean ε₂ of the transitions between bands has local peaks of 53 at 0.6 eV and 15 at 2.7 eV. For light polarised along b, the ε₂ of the transitions between bands is already over 1 at 0.3 eV, the lowest energy that is looked at, so no onset is given. A clear window, in which it stays under 1 just above the plasmon, is looked for only where the plasmon lies under 5 eV.", "At 633 nm, by axis, ε is 8.0 + 8.7i along a, −6.0 + 12i along b and 3.1 + 2.8i along c. Depending on the polarisation, it reflects 34% along a, 58% along b and 15% along c, a contrast of 42 points by the unrounded values.", "Between 0.5 and 5 eV, a small sphere of it in water absorbs with its most prominent peak at 1.44 eV, where its cross-section for each volume is 18 μm² per μm³ and ε is −2.1 + 4.3i for the polarisation that absorbs most. By 5 eV that cross-section has risen further, to 69. The sphere's plasmon needs ε₁ near −3.5 and a small ε₂.", "From 2.65 eV to 5.89 eV, ε₁ is negative for one polarisation and positive for another, and that is the widest of several such stretches. But to count as hyperbolic it has to be larger in size than ε₂ in both, and no such range is 0.05 eV wide. Within that stretch it comes nearest at 3.16 eV, where ε is 0.41 + 15i along a, −6.9 + 11i along b and 5.8 + 5.0i along c."]}, "run_times": {"this_property": ["r²SCAN single point with independent-particle optics (6 atoms, 432 k-points, 216-point k-mesh for the optics, 95 bands, k·p interpolation between the k-points): 76 s on 4 vCPUs (AMD EPYC)."]}}